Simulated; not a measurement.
{"formula": "CuCr2O4", "space_group": "I4_1/amd", "property": "effective masses", "method": {"name": "r²SCAN+U without spin–orbit coupling or phonons, as the bare bands' conductivity masses, averaged over each edge's carriers at 300 K", "program": "The DFT code and BoltzTraP2 26.3.1"}, "notes": ["A carrier's mass is the harmonic mean over directions.", "The distance to the next band is the least at one k-point, among the states within 0.1 eV of the edge.", "A density-of-states mass is that of one band with both spins which would hold as many carriers.", "The moments are held in their order, which a real crystal may have lost at 300 K. Another order, even of nearly the same energy, can halve or double a heavy mass.", "These masses can depend strongly on the U, and with the same U two codes differed by a quarter in one of our tests. Real carriers in such a crystal may hop as small polarons, which are left out.", "Coordinates of k are in the reciprocal axes of the conventional cell.", "The remaining notes are on the crystal's structure and ground state.", "r²SCAN binds monovalent Cu in oxides too weakly against divalent Cu and the metal, by about 0.1 eV for each Cu atom in our test against measurement. So it makes Cu₂O unstable against CuO and Cu, though the real one is stable.", "r²SCAN+U can choose the wrong magnetic order, or give one to a crystal that really has none."], "caution": "Some of these results are doubtful; see the notes after them.", "structure": {"origin_choice": 2, "cell": {"a": 6.034, "c": 7.817}, "sites": [["Cu", "4a", 0, 0.75, 0.125], ["Cr", "8d", 0, 0, 0.5], ["O", "16h", 0, 0.0357, 0.2483]], "relaxed_in": "r²SCAN+U (U = 1 eV on Cr)", "starting_structure": "a measured one from the Crystallography Open Database"}, "values": {"electron_mass_mₑ": 4.8, "electron_masses_by_direction_mₑ": {"in the ab plane": 6.5, "along c": 3.2}, "electron_density_of_states_mass_mₑ": 5.3, "effective_density_of_conduction_states_at_300_K_per_cm3": 3.1e+20, "conduction_bottom_at": "Γ", "distance_to_the_next_conduction_band_of_its_spin_eV": 0.29, "distance_to_the_conduction_bottom_of_the_other_spin_eV": 2.19, "hole_mass_mₑ": 3.5, "hole_masses_by_direction_mₑ": {"in the ab plane": 2.8, "along c": 6.5}, "hole_density_of_states_mass_mₑ": 7.1, "effective_density_of_valence_states_at_300_K_per_cm3": 4.8e+20, "valence_top_at": "near k = (0.35, 0.35, 0.38)", "distance_to_the_next_valence_band_of_its_spin_eV": 0.0, "distance_to_the_valence_top_of_the_other_spin_eV": 0.71}, "ground_state": {"method": "r²SCAN+U", "program": "dft", "energy_above_hull_meV_per_atom": 15, "magnetic_order": "ferrimagnetic"}, "notes_on_the_results": {"notes": ["The gap of these bands, 0.13 eV, is well under HSE06's, 2.12, but HSE06 can overstate the gaps of such compounds, so either may be the nearer.", "The real crystal may be a metal, without these band edges.", "The remaining notes are on the crystal's structure and ground state.", "The crystal has moments on Cu, which has no U, and in our tests on such compounds so narrow a gap in r²SCAN+U was typically a seventh of HSE06's."], "on_the_method": {"known_error": "We have no test on magnets or on bands as narrow as its electrons' and holes', whose masses depend strongly on the functional and the U, and whose real carriers often hop as small polarons."}}, "run_times": {"this_property": ["r²SCAN+U single point with band energies, 6 runs (14 atoms, 7×7×7 k-mesh, spin-polarised): from 14 s (bands at 40 k-points) to 62 s (bands at 320 k-points) on 16 vCPUs, summing to 3.3 min.", "r²SCAN+U single point with band energies (14 atoms, 7×7×7 k-mesh, bands at 2 k-points, spin-polarised): 22 s on 4 vCPUs (AMD EPYC).", "BoltzTraP2, band interpolation and Boltzmann transport (14 atoms, 6 bands, 528 irreducible k-points): 20 s on 4 vCPUs (AMD EPYC).", "Together these used 55 vCPU-minutes."]}}